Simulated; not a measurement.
{"reaction": "Cd(NMe2) → Cd + NMe2", "what": "Loss of NMe2 from (dimethylamido)cadmium as a radical, in the gas", "ligands": {"NMe2": "dimethylamido"}, "about": "Each species is calculated as one uncharged molecule in vacuum, in its lowest form found, whatever its form in a real solid, liquid or vapour. Molecules are chosen to fill series, and some have never been made.", "series": ["Loss of NMe2 from M(NMe2) as a radical, in the gas", "Loss of X from CdX as a radical, in the gas"], "method": {"program": "The DFT code, in Gaussian basis sets, with all electrons and scalar relativity (X2C).", "structures": "Shapes, conformers and spins were searched with the learned potential OrbMol-v2. The lowest few of each spin were then relaxed in PBE0-D3(BJ), which also gave the harmonic vibrations. That used x2c-TZVPPall on C and H, and the energies' basis on other atoms.", "energies": "Single points on those structures, each with a search for lower electronic states, in x2c-TZVPPall (quadruple zeta from K on) with added diffuse functions, and with no counterpoise correction. Open shells are unrestricted, and so is a singlet where that lowers it. Each species has the spin that is lowest in ωB97M-V, which is the main method. ωB97M(2) is a double hybrid.", "CCSD(T)": "On restricted Hartree–Fock orbitals, in x2c-TZVPPall, plus MP2's change on going to x2c-QZVPPall with added diffuse functions. Hf to Hg instead have cc-pwCVTZ-PP and cc-pwCVQZ-PP, with core potentials. The valence is correlated, with any shells just under it, and the rest is frozen. It isn't extrapolated to a complete basis.", "thermal_terms": "An ideal gas at 1 bar, of rigid rotors with PBE0-D3(BJ)'s unscaled harmonic vibrations. The entropy of modes under about 100 cm⁻¹ is damped by Grimme's formula. Only one conformer counts, so entropies and free energies of floppy molecules are rough. All the methods share these terms, and the spin–orbit shift.", "charges_and_bond_orders": "Intrinsic charges and spin populations come from the DFT code's own form of intrinsic atomic orbitals, and bond orders are Wiberg–Mayer indices in similar orbitals.", "spin_orbit_coupling": "Its shift is that of self-consistent two-component PBE0, in a triple-zeta basis with spin–orbit core potentials on heavy atoms. A light degenerate radical has its first-order lowering instead, and a free F, Cl or Br atom has its hydride's shift plus that lowering (an atom's from the DFT code's built-in PBE atom)."}, "check_against_measurements": "This reaction counts as unchecked, as the check had too few cases like it. On 36 measured main-group bond enthalpies (nearly all to H, halogens or alkyls, and none of them to Ga or In), ωB97M-V is off by a mean of 10 kJ/mol (3.1%), and passes the marks that were set beforehand.", "check_of_the_search": "Of 139 random reactions that were searched again, with 2.5 times the effort and other random starts, 0 of 263 species and 2 of 32 saddles came out over 4 kJ/mol lower. The largest fall in a barrier was 41 kJ/mol (13%). The reaction enthalpies moved by a mean of 0.1 kJ/mol (0.04%). That leaves out 1 whose repeat hadn't ended.", "doubts": ["Some of these results are doubtful; see the notes after them."], "products_less_reactants": {"enthalpy_at_298_K_kJ_per_mol": {"ωB97M-V": 7.4, "PBE0-D3(BJ)": 16.2, "r²SCAN-D4": 23.3, "ωB97M(2)": 8.9, "CCSD(T)": 6.5}, "agreement": "The 5 values agree on its sign. They span 17 kJ/mol, or 226% of ωB97M-V's.", "its_parts_kJ_per_mol": {"ωB97M-V electronic energy": 10.2, "spin–orbit shift": 0.1, "PBE0-D3(BJ) zero-point energy": -5.2, "heating to 298 K": 2.3}, "PBE0-D3(BJ)_entropy_at_298_K_J_per_mol_K": 104, "ωB97M-V_Gibbs_energy_at_1_bar_kJ_per_mol": {"298 K": -23, "500 K": -44, "700 K": -65}, "D3(BJ)_dispersion's_part_of_PBE0's_value_kJ_per_mol": 8.2}, "the_broken_bond_in_PBE0-D3(BJ)": {"ligand": "NMe2", "distances_Å": {"Cd–N": 2.363}, "bond_order": 0.41, "relaxed_force_constant_N_per_m": 14, "ligand's_intrinsic_charge_e": -0.31, "ligand's_Bader_charge_e": -0.22, "electronic_energy_to_part_the_unrelaxed_fragments_kJ_per_mol": 20, "their_relaxation_afterwards_kJ_per_mol": {"the rest": 0, "the ligand": -1}}, "ceilings_on_the_rate": {"method": "A rough ceiling, as no path was searched: the equilibrium constant, times the rate at which the two products would rejoin if every collision of hard spheres 5 Å across did so, and at most kT/h. A barrier to rejoining, a change of spin or the need to line up makes the real rate lower, perhaps by powers of ten. It's the forward rate alone, in the high-pressure limit, so a small molecule at a reactor's pressure can be far slower, and a surface far faster. The rates aren't checked against measurements, and an error of 10 kJ/mol changes one 8-fold at 300 °C. The methods share their entropies, whose error can be tenfold too, and isn't in the spread.", "200 °C": {"log10_of_the_rate_per_s": {"ωB97M-V": 13.0, "PBE0-D3(BJ)": 13.0, "r²SCAN-D4": 12.7, "ωB97M(2)": 13.0, "CCSD(T)": 13.0}, "spread_across_methods_in_powers_of_ten": 0.3, "at the cap that kT/h sets": ["ωB97M-V", "PBE0-D3(BJ)", "ωB97M(2)", "CCSD(T)"]}, "300 °C": {"log10_of_the_rate_per_s": {"ωB97M-V": 13.1, "PBE0-D3(BJ)": 13.1, "r²SCAN-D4": 13.1, "ωB97M(2)": 13.1, "CCSD(T)": 13.1}, "spread_across_methods_in_powers_of_ten": 0.0, "at the cap that kT/h sets": ["ωB97M-V", "PBE0-D3(BJ)", "ωB97M(2)", "CCSD(T)"]}, "400 °C": "In every method it's at the cap that kT/h sets, 10^13.1 per s, so the energies don't limit it."}, "species": [{"species": "Cd(NMe2)", "name": "(dimethylamido)cadmium", "formula": "C2H6CdN", "spin": "doublet", "⟨S²⟩_in_ωB97M-V": 0.772, "starts_relaxed": {"by the learned potential": 16, "by DFT, until clearly higher": 1}, "in_PBE0-D3(BJ)": {"bonds_to_the_centre": [{"ligand": "NMe2", "count": 1, "distances_Å": {"Cd–N": 2.363}, "bond_order": 0.41, "relaxed_force_constant_N_per_m": 14, "ligand's_intrinsic_charge_e": -0.31}], "centre's_charge_e": {"intrinsic": 0.31, "Bader": 0.22}, "centre's_intrinsic_spin_population": 0.29, "dipole_moment_D": 1.2, "highest_filled_level_eV": -5.45, "orbital_gap_eV": 2.75, "zero_point_energy_kJ_per_mol": 208.0, "entropy_at_298_K_J_per_mol_K": 344, "strongest_harmonic_infrared_bands_[cm⁻¹,km/mol]": [[1211, 77], [1427, 36], [2963, 244], [3004, 52], [3104, 42]], "atoms_Å": "Cd 0.000 0.000 0.000; C 2.135 -2.222 0.817; N 2.172 -0.881 0.296; C 2.988 -0.033 1.124; H 3.143 -2.659 0.746; H 1.459 -2.846 0.230; H 1.843 -2.285 1.876; H 2.716 -0.049 2.190; H 2.956 0.999 0.770; H 4.031 -0.377 1.064"}}, {"species": "Cd", "name": "cadmium atom", "formula": "Cd", "spin": "singlet", "spins_tried": ["singlet", "triplet"], "in_PBE0-D3(BJ)": {"dipole_moment_D": 0.0, "highest_filled_level_eV": -6.33, "orbital_gap_eV": 5.69, "zero_point_energy_kJ_per_mol": 0.0, "entropy_at_298_K_J_per_mol_K": 168, "atoms_Å": "Cd 0.000 0.000 0.000"}}, {"species": "NMe2", "name": "dimethylaminyl radical", "formula": "C2H6N", "smiles": "C[N]C", "spin": "doublet", "⟨S²⟩_in_ωB97M-V": 0.754}], "notes_on_the_results": {"doubts": ["CCSD(T) is unsure for Cd(NMe2), whose T1 diagnostic is 0.040."]}, "run_times": ["search over shapes, conformers and spins, with the learned potential OrbMol-v2, 2 runs (9 to 10 atoms): 11 to 19 s each on 4 vCPUs (AMD EPYC).", "PBE0-D3(BJ) relaxations and vibrations, in the DFT code, 3 runs (1 to 10 atoms): 10 to 150 s each on 4 vCPUs (AMD EPYC).", "single points in four functionals, with PBE0's charges and bond orders, in the DFT code, 3 runs (1 to 10 atoms): 14 to 102 s each on 4 vCPUs (AMD EPYC).", "PBE0 single points without and with spin–orbit coupling, in the DFT code, 3 runs (1 to 10 atoms): 4 to 41 s each on 4 vCPUs (AMD EPYC).", "CCSD(T) in a triple-zeta basis, and MP2 in a quadruple-zeta one, in the DFT code (10 atoms): 602 s on 16 vCPUs (AMD EPYC).", "CCSD(T) in a triple-zeta basis, and MP2 in a quadruple-zeta one, in the DFT code (1 atoms): 4 s on 4 vCPUs (AMD EPYC).", "CCSD(T) in a triple-zeta basis, and MP2 in a quadruple-zeta one, in the DFT code (9 atoms): 28 s on 8 vCPUs (AMD EPYC).", "PBE0-D3(BJ) single points of the two unrelaxed fragments, in the DFT code (1 atoms): 11 s on 4 vCPUs (AMD EPYC)."]}